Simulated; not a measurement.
{"formula": "CsHoZnTe3", "space_group": "Cmcm", "property": "an insulator's quasiparticle gap, as photoemission measures it", "method": {"name": "a repeat of G₀W₀, starting from the crystal as relaxed in r²SCAN+rVV10", "program": "Our DFT code for the ground state", "settings": {"start": "r²SCAN"}, "as_run": ["VASP couldn't repeat G₀W₀ from r²SCAN. VASP has no PAW file for GW of Ho."], "the_first_calculation_in_general": "One step of many-body perturbation theory corrects a starting functional's band edges for screened exchange and correlation. Excitons, phonons and spin–orbit coupling, which usually lower absorption edges, are left out. Started from r²SCAN it averaged 0.1 eV above 24 simple solids' measured gaps, and started from HSE06 0.3, scattering by 0.2. From r²SCAN, shallow filled d levels left gaps too narrow, by 1.4 eV in CuCl and 0.5 in ZnO, probably partly because our basis is incomplete. Our DFT code calculates the quasiparticle levels. Our own scripts extrapolate them in plane waves and k-points, interpolate the corrections onto the crystal's denser bands, and for heavy atoms may estimate spin–orbit coupling from its effect in r²SCAN.", "caveats": ["Our PAW files hold the 4f electrons of Ho in the core, as those of a trivalent ion, so its 4f moments and levels are left out unless a method treats that shell by name."]}, "structure": {"cell": {"a": 4.364, "b": 16.744, "c": 11.568}, "sites": [["Cs", "4c", 0, 0.2554, 0.25], ["Ho", "4a", 0, 0, 0], ["Zn", "4c", 0, 0.5402, 0.25], ["Te", "4c", 0, 0.9419, 0.25], ["Te", "8f", 0, 0.3775, 0.5562]], "relaxed_in": "r²SCAN+rVV10", "starting_structure": "a measured one from the Crystallography Open Database"}, "values": {}, "notes_on_the_results": {"notes": ["VASP couldn't repeat G₀W₀ from r²SCAN. VASP has no PAW file for GW of Ho."]}}